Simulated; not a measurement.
{"formula": "Eu2Ta2O7", "space_group": "Cmcm", "property": "Bader charges", "method": {"name": "r²SCAN, with Bader's analysis of the density", "program": "our DFT code", "known_error": "In our tests on over 100 crystals, our DFT code's and VASP's mean charges of an element differed by 0.01 e in the median, and by about 0.3 e at most, in perchlorates, where our DFT code's match a calculation with all the electrons."}, "notes": ["Sites are numbered by element in the order of the structure's list, and are given only where an element's atoms differ by 0.05 e or more.", "A Bader charge is not an oxidation state: in a salt it's usually smaller, and in an alloy it also counts how the atoms share the space.", "Our own script averages the atoms' charges, and gives any maximum of the density on a bond between two like atoms of a non-metal or metalloid to those atoms.", "Electrons between the atoms, as in an electride, count as an atom's unless the density has a maximum there.", "The values leave out spin–orbit coupling.", "The remaining notes are on the crystal's structure and ground state.", "r²SCAN can make the volume of a compound of divalent Eu 5% too small.", "r²SCAN can choose the wrong magnetic order in a metal."], "caution": "The crystal's structure or ground state is in some doubt; see the notes after the results.", "values": {"mean_charges_e": {"Eu": 1.72, "Ta": 2.95, "O": -1.34}, "charges_of_unlike_sites_e": {"Eu1": 1.76, "Eu2": 1.68, "O1": -1.38, "O2": -1.35, "O3": -1.33, "O4": -1.33, "O5": -1.32}, "mean_basin_volumes_Å3": {"Eu": 17.9, "Ta": 9.2, "O": 14.0}}, "structure": {"cell": {"a": 3.969, "b": 27.15, "c": 5.643}, "sites": [["Eu", "4c", 0, 0.2845, 0.25], ["Eu", "4c", 0, 0.5555, 0.25], ["Ta", "4c", 0, 0.1593, 0.25], ["Ta", "4c", 0, 0.9457, 0.25], ["O", "4a", 0, 0, 0], ["O", "4c", 0, 0.4516, 0.25], ["O", "4c", 0, 0.6517, 0.25], ["O", "8f", 0, 0.1001, 0.0124], ["O", "8f", 0, 0.2079, 0.0082]], "relaxed_in": "r²SCAN", "starting_structure": "a measured one from the Crystallography Open Database"}, "ground_state": {"method": "r²SCAN", "program": "our DFT code", "energy_above_hull_meV_per_atom": 0, "magnetic_order": "ferromagnetic", "kind_of_order_is_decided_in_this_method": false}, "notes_on_the_results": {"notes": ["The remaining notes are on the crystal's structure and ground state.", "The magnetic order is undecided, since the lowest states are too close to rank with confidence.", "r²SCAN puts europium's filled 4f states too high, which often closes a gap, and then makes its magnetic order unreliable. In that functional the crystal's electrons nearly fill whole bands, so the real one may well be a semiconductor.", "Spin–orbit coupling takes the ground state's density of states at the Fermi level from 0.44 to 0.73 per eV per atom. So large a change may come from a sharp peak, and is then unreliable."]}, "run_times": {"this_property": ["Our DFT code, r²SCAN single point with Bader charges (22 atoms, 405 k-points, spin-polarised): 2.1 min on 16 vCPUs (AMD EPYC)."]}}